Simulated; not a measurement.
{"formula": "Hf6WZn5", "space_group": "Cmmm", "property": "electric field gradients and quadrupole couplings", "method": {"name": "r²SCAN", "program": "dft", "known_error": "In our tests on 74 crystals, 83 quadrupole couplings of various elements lay typically 10% from the measured ones, and within 25% four times in five, though small ones can be far off."}, "notes": ["The gradients are for atoms at rest. Vzz is the tensor's principal value of largest size. A coupling is the size of eQVzz/h, for the isotope's tabulated quadrupole moment Q (Stone, IAEA, INDC(NDS)-0833, 2021). A site's number counts its element's sites in the structure's order.", "Spin–orbit coupling is left out, which can move the gradients at and beside Hf and W. In our tests it moved some heavy elements' by next to nothing, and Bi's in Bi₂Se₃ by over half.", "We haven't compared a gradient at W with measurement, so the known error doesn't cover it."], "caution": "Some of these results are doubtful; see the notes after them.", "structure": {"cell": {"a": 4.674, "b": 13.992, "c": 6.567}, "sites": [["Hf", "4k", 0, 0, 0.2499], ["Hf", "8n", 0, 0.3343, 0.2476], ["W", "2b", 0.5, 0, 0], ["Zn", "2c", 0.5, 0, 0.5], ["Zn", "4i", 0, 0.1625, 0], ["Zn", "4j", 0, 0.1688, 0.5]], "relaxed_in": "r²SCAN", "starting_structure": "a calculated one from the Alexandria database"}, "values": {"sites": {"Hf1": {"Vzz_1e21_V_per_m2": -13.9, "asymmetry": 0.65, "isotope": "177Hf", "quadrupole_coupling_size_MHz": 1130, "highest_NQR_line_MHz": 231}, "Hf2": {"Vzz_1e21_V_per_m2": -10.8, "asymmetry": 0.04, "isotope": "177Hf", "quadrupole_coupling_size_MHz": 878, "highest_NQR_line_MHz": 188}, "W": {"Vzz_1e21_V_per_m2": 4.49, "asymmetry": 0.73}, "Zn1": {"Vzz_1e21_V_per_m2": 1.29, "asymmetry": 0.41, "Vzz_axis": "along a", "isotope": "67Zn", "quadrupole_coupling_size_MHz": 3.82, "highest_NQR_line_MHz": 1.11}, "Zn2": {"Vzz_1e21_V_per_m2": 0.79, "asymmetry": 0.43, "Vzz_axis": "along c", "isotope": "67Zn", "quadrupole_coupling_size_MHz": 2.33, "highest_NQR_line_MHz": 0.676}, "Zn3": {"Vzz_1e21_V_per_m2": 0.3, "asymmetry": 0.91, "Vzz_axis": "along b", "isotope": "67Zn", "quadrupole_coupling_size_MHz": 0.875, "highest_NQR_line_MHz": 0.235}}}, "ground_state": {"method": "r²SCAN", "program": "dft", "energy_above_hull_meV_per_atom": 16, "magnetic_order": "none"}, "notes_on_the_results": {"notes": ["At Zn3, a coarser mesh of k-points changes the gradient by 5%.", "At Hf1, Hf2 and W, a coarser mesh of k-points may change the gradient by up to a quarter, or by 0.04 × 10²¹ V/m² where it is small.", "Where the asymmetry is near 1, Vzz's sign and axis say little."]}, "run_times": {"this_property": ["r²SCAN single point with electric field gradients, 2 runs (12 atoms): 19 s (900 k-points) and 19 s (432 k-points) on 16 vCPUs."]}}